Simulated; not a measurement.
{"formula": "Ba2CuGa7", "space_group": "P4mm", "property": "optical response and colour of a metal", "method": {"name": "r²SCAN", "program": "dft", "known_error": "In our tests on 21 metals, its reflectance near 633 nm missed the measured one by 4 percentage points in the median, but by 19 to 28 in copper, TiN and AuAl₂, and in an earlier test by 38 in VN."}, "notes": ["The spectrum is that of independent particles, without local fields or spin–orbit coupling. The free electrons' damping isn't calculated, but taken as 0.1 eV. The transitions between bands are smeared by 0.1 eV, and their lifetimes, which would smooth peaks and dips, are left out.", "A reflectance is a flat surface's at normal incidence, and the colour is that of its mirror reflection in daylight. They and ε are means over polarisations. The film is free-standing and has that mean ε, and the sunlight is AM1.5G. The sphere is far smaller than the wavelength, and a value for a range is a mean over photon energy.", "The lowest plasmon is taken as the first energy at which ε₁ rises through zero with an ε₂ under 2, or under 5 if that zero is sharp. The strongest peak of energy loss can lie far higher. Over 8 eV ε₁ often grazes zero, so the plasmon can be many eV wide, and another zero could have counted. Its energy hasn't been tested against measurement."], "values": {"unscreened_plasma_energy_of_free_electrons_eV": 4.65, "least_unscreened_plasma_energy_over_polarisations_eV": 3.12, "polarisation_of_plasmon_and_onset": "across c", "lowest_plasmon_eV": 12.05, "interband_onset_eV": null, "reflectance_percent": {"450 nm": 57, "550 nm": 58, "633 nm": 59, "650 nm": 59}, "permittivity_at_633_nm": {"ε1": -3.4, "ε2": 23}, "interband_ε2": {"0.5 eV": 66, "0.75 eV": 41, "1 eV": 23, "1.25 eV": 18, "1.5 eV": 20, "2 eV": 22, "3 eV": 15, "5 eV": 6.3}, "plasmonic_quality_−ε1/ε2_at_633_nm": 0.15, "colour_CIELAB": {"L*": 81, "a*": 1, "b*": 1, "C*": 1}, "sunlight_absorbed_by_an_opaque_piece_percent": 38, "daylight_through_a_10_nm_film_percent": 21, "width_of_hyperbolic_range_eV": 0.0, "absorption_of_a_small_sphere_in_water_um2_per_um3": {"400 to 700 nm": 14, "700 to 1350 nm": 5.9}, "mean_interband_ε2_from_800_to_2500_nm": 30}, "structure": {"cell": {"a": 4.469, "c": 10.907}, "sites": [["Ba", "1a", 0, 0, 0], ["Ba", "1b", 0.5, 0.5, 0.4984], ["Cu", "1a", 0, 0, 0.3683], ["Ga", "1a", 0, 0, 0.6068], ["Ga", "1b", 0.5, 0.5, 0.1197], ["Ga", "1b", 0.5, 0.5, 0.8771], ["Ga", "2c", 0.5, 0, 0.2565], ["Ga", "2c", 0.5, 0, 0.7462]], "relaxed_in": "r²SCAN", "starting_structure": "a calculated one, made by putting other elements into a structure from the Materials Project or the Crystallography Open Database and relaxing it with the learned potential PET-OMat"}, "ground_state": {"method": "r²SCAN", "program": "dft", "energy_above_hull_meV_per_atom": 23, "magnetic_order": "none"}, "notes_on_the_results": {"notes": ["The free electrons' plasma energy is 4.65 eV (5.2 across c and 3.1 along c). The plasmon is given for light polarised across c, where the crystal conducts best. That polarisation's ε₁ first rises through zero at 1.56 eV, but with an ε₂ of 24 that is too damped to count as a plasmon. The lowest zero that is sharp, or has little loss, is the plasmon at 12.05 eV.", "Up to 8 eV, the mean ε₂ of the transitions between bands has a local peak of 26 at 1.8 eV. For light polarised across c, the ε₂ of the transitions between bands is already over 1 at 0.3 eV, the lowest energy that is looked at, so no onset is given. A clear window, in which it stays under 1 just above the plasmon, is looked for only where the plasmon lies under 5 eV.", "At 633 nm, by axis, ε is −7.3 + 24i across c and 4.4 + 22i along c. Depending on the polarisation, it reflects 63% across c and 52% along c, a contrast of 11 points.", "The absorption of a small sphere of it in water has no strong, clear peak between 0.5 and 5 eV, but rises to 87 μm² per μm³ by 5 eV. The sphere's plasmon needs ε₁ near −3.5 and a small ε₂.", "From 1.71 eV to 2.44 eV, ε₁ is negative for one polarisation and positive for another, and that is the widest of several such stretches. But to count as hyperbolic it has to be larger in size than ε₂ in both, and no such range is 0.05 eV wide. Within that stretch it comes nearest at 1.88 eV, where ε is −6.6 + 27i across c and 5.2 + 22i along c."]}, "run_times": {"this_property": ["r²SCAN single point with independent-particle optics (10 atoms, 294 k-points, 72 empty bands, k·p interpolation between the k-points): 43 min on 4 vCPUs (AMD EPYC)."]}}